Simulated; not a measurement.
{"formula": "HoNiGa4", "space_group": "Cmcm", "property": "relaxed structure and formation energy", "method": {"name": "r²SCAN", "program": "our DFT code", "known_error": "On compounds of trivalent lanthanides with 4f in the core in our tests, it missed measured volumes by 1.5% and five formation enthalpies by 0.1 eV per atom on average."}, "notes": ["A learned potential took the relaxation's first steps, and DFT finished it. No distortion of lower symmetry was looked for, except any that an order of spins or orbitals brings, so the crystal may be unstable against one.", "The hull is built from a list of measured and predicted phases of these elements, in the same method. Most of those were relaxed by a learned potential and then loosely by DFT, which in a few left the potential's cell as it was.", "The states at the Fermi level are averaged over about 0.1 eV.", "A label such as Ga1 counts that element's sites, in the structure's order.", "Our list of phases has no other structure of this formula, so none was compared.", "Ho is calculated as trivalent, with its 4f electrons held in the core, so their moment and levels are left out. Its PAW file is pslibrary's, regenerated with an added f projector that was set by agreement with VASP."], "values": {"formation_energy_eV_per_atom": -0.563, "energy_above_hull_meV_per_atom": 0, "band_gap_eV": 0.0, "states_at_fermi_level_per_eV_per_atom": 0.29, "unenhanced_sommerfeld_coefficient_mJ_per_K2_per_mol_of_atoms": 0.68, "density_g_per_cm3": 8.38, "volume_Å3_per_atom": 16.59, "magnetic_order_without_4f_moments": "none", "dimensions_of_bonding": 3, "is_polar": false, "nearest_neighbours_Å": {"Ni–Ga": 2.32, "Ga–Ga": 2.59, "Ho–Ga": 2.86}, "neighbours": {"Ho": "13 Ga at 2.86 to 3.35 Å and 2 Ni at 3.10 Å", "Ni": "7 Ga (1 at 2.32, 2 at 2.39 and 4 at 2.47 Å) and 2 Ho at 3.10 Å", "Ga1": "8 Ga (4 at 2.81, 2 at 2.82 and 2 at 3.27 Å) and 4 Ho at 3.16 Å [distorted cuboctahedron]", "Ga2": "1 Ni at 2.32 Å, 8 Ga (4 at 2.81 and 4 at 2.96 Å) and 3 Ho (1 at 2.86 and 2 at 3.35 Å) [distorted cuboctahedron]", "Ga3": "3 Ni (1 at 2.39 and 2 at 2.47 Å), 6 Ga at 2.59 to 2.96 Å and 3 Ho (2 at 3.00 and 1 at 3.20 Å)"}, "shortest_distances_of_other_pairs_Å": {"Ni–Ni": 3.92}, "lowest_mixture_of_other_formulas": [{"formula": "Ho4Ni3Ga16", "space_group": "P4/mmm", "share_of_atoms": 0.548, "formation_energy_eV_per_atom": -0.545, "structure_is_by_analogy": true}, {"formula": "Ni2Ga3", "space_group": "P-3m1", "share_of_atoms": 0.238, "formation_energy_eV_per_atom": -0.426, "structure_is_from": "the Materials Project"}, {"formula": "HoGa2", "space_group": "P6/mmm", "share_of_atoms": 0.214, "formation_energy_eV_per_atom": -0.745, "structure_is_from": "the Materials Project"}], "energy_above_that_mixture_meV_per_atom": -3}, "measured": ["Measured at an unlisted temperature: a = 4.053 Å, b = 15.160 Å and c = 6.545 Å (Izvestiya Akademii Nauk SSSR, Metally, page 228, 1981; COD 1523100). The relaxed volume is 1.0% smaller. In the measured cell, the relaxed fractional coordinates put every atom within 0.04 Å of its measured place.", "Measured: volume 16.76 Å³/atom (diffraction)."], "structure": {"cell": {"a": 4.048, "b": 15.053, "c": 6.536}, "sites": [["Ho", "4c", 0, 0.3803, 0.25], ["Ni", "4c", 0, 0.7246, 0.25], ["Ga", "4a", 0, 0, 0], ["Ga", "4c", 0, 0.5707, 0.25], ["Ga", "8f", 0, 0.1857, 0.052]], "relaxed_in": "r²SCAN", "before_relaxation": {"source": "a measured one from the Crystallography Open Database", "space_group": "Cmcm", "cell": {"a": 4.053, "b": 15.16, "c": 6.545}, "sites": [["Ho", "4c", 0, 0.381, 0.25], ["Ni", "4c", 0, 0.726, 0.25], ["Ga", "4a", 0, 0, 0], ["Ga", "4c", 0, 0.573, 0.25], ["Ga", "8f", 0, 0.184, 0.051]]}}, "notes_on_the_results": {"notes": ["The formation energy is relative to hcp Ho (with weak ferromagnetic 5d moments in r²SCAN; another order or stacking of that metal may lie slightly lower), ferromagnetic fcc Ni and α-Ga.", "The relaxed crystal is itself among the listed phases, one from the Materials Project, and the Materials Project or the COD lists a sample in its space group.", "Formation energies here have false steps from one lanthanide to the next. The energy above the hull mostly cancels these steps. These calculations overstate the lanthanides' contraction. In our r²SCAN tests against measured cells, insulators' volumes were typically 2% too large with Pr or Nd and 1 to 2% too small with Dy to Tm, against 0.5% too large with Y, La or Lu.", "No lower state came from starting with parallel or opposed spins."]}, "run_times": {"relaxation_and_ground_state": ["The learned potential PET-OMat, first guess at the structure, which DFT may not use (12 atoms): 7 s on 4 vCPUs (Intel Xeon).", "Our DFT code, r²SCAN single point, 8 runs (12 atoms): from 12 s (162 k-points, light settings) to 2.1 min (162 k-points, spin-polarised, light settings) on 4 vCPUs, summing to 6.2 min.", "Our DFT code, r²SCAN single point, 5 runs: from 18 s (12 atoms, 480 k-points) to 55 s (24 atoms, 100 k-points, spin-polarised, light settings) on 16 vCPUs, summing to 2.7 min.", "Our DFT code, r²SCAN relaxation (12 atoms, 200 k-points, 6 steps): 26 s on 16 vCPUs (AMD EPYC).", "Our DFT code, r²SCAN single point with band energies (12 atoms, 240 k-points, bands at 217 k-points): 15 s on 16 vCPUs (AMD EPYC).", "Together these used 80 vCPU-minutes."]}}